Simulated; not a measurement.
{"formula": "AuSn3Se2", "space_group": "I4/mmm", "property": "optical response and colour of a metal", "method": {"name": "r²SCAN+rVV10", "program": "dft", "known_error": "In our tests on 21 metals, its reflectance near 633 nm missed the measured one by 4 percentage points in the median, but by 19 to 28 in copper, TiN and AuAl₂, and in an earlier test by 38 in VN."}, "notes": ["The spectrum is that of independent particles, without local fields or spin–orbit coupling. The free electrons' damping isn't calculated, but taken as 0.1 eV. The transitions between bands are smeared by 0.1 eV, and their lifetimes, which would smooth peaks and dips, are left out.", "A reflectance is a flat surface's at normal incidence, and the colour is that of its mirror reflection in daylight. They and ε are means over polarisations. The film is free-standing and has that mean ε, and the sunlight is AM1.5G. The sphere is far smaller than the wavelength, and a value for a range is a mean over photon energy. The dip is the lowest clear local minimum from 390 to 750 nm, and its place is only rough.", "The lowest plasmon is taken as the first energy at which ε₁ rises through zero with an ε₂ under 2, or under 5 if that zero is sharp. The strongest peak of energy loss can lie far higher. Over 8 eV ε₁ often grazes zero, so the plasmon can be many eV wide, and another zero could have counted. Its energy hasn't been tested against measurement."], "structure": {"cell": {"a": 4.115, "c": 17.504}, "sites": [["Au", "2a", 0, 0, 0], ["Sn", "2b", 0, 0, 0.5], ["Sn", "4e", 0, 0, 0.1592], ["Se", "4e", 0, 0, 0.3268]], "relaxed_in": "r²SCAN+rVV10", "starting_structure": "a calculated one from the Alexandria database"}, "values": {"unscreened_plasma_energy_of_free_electrons_eV": 5.71, "least_unscreened_plasma_energy_over_polarisations_eV": 5.56, "polarisation_of_plasmon_and_onset": "none, as they are those of the mean ε", "lowest_plasmon_eV": 15.52, "interband_onset_eV": null, "reflectance_percent": {"450 nm": 58, "550 nm": 64, "633 nm": 65, "650 nm": 65}, "permittivity_at_633_nm": {"ε1": -8.0, "ε2": 30}, "dip_in_reflectance": {"wavelength_nm": 480, "reflectance_percent": 55}, "interband_ε2": {"0.5 eV": 27, "0.75 eV": 30, "1 eV": 30, "1.25 eV": 31, "1.5 eV": 30, "2 eV": 29, "3 eV": 20, "5 eV": 4.8}, "plasmonic_quality_−ε1/ε2_at_633_nm": 0.26, "colour_CIELAB": {"L*": 83, "a*": 2, "b*": 5, "C*": 5}, "sunlight_absorbed_by_an_opaque_piece_percent": 36, "daylight_through_a_10_nm_film_percent": 19, "width_of_hyperbolic_range_eV": 0.0, "absorption_of_a_small_sphere_in_water_um2_per_um3": {"400 to 700 nm": 12, "700 to 1350 nm": 4.4}, "mean_interband_ε2_from_800_to_2500_nm": 30}, "ground_state": {"method": "r²SCAN+rVV10", "program": "dft", "energy_above_hull_meV_per_atom": 44, "magnetic_order": "none"}, "notes_on_the_results": {"notes": ["The free electrons' plasma energy is 5.71 eV (5.6 across c and 6.0 along c). With the transitions between bands, the lowest plasmon lies at 15.52 eV, where the mean ε₁ rises through zero and ε₂, with the free electrons' part, is 0.55.", "Up to 8 eV, the mean ε₂ of the transitions between bands has local peaks of 32 at 1.8 eV and 21 at 2.8 eV. It is already over 1 at 0.3 eV, the lowest energy that is looked at, so no onset is given. A clear window, in which it stays under 1 just above the plasmon, is looked for only where the plasmon lies under 5 eV.", "At 633 nm, depending on the polarisation, it reflects 64% across c and 67% along c, a contrast of 3 points.", "The absorption of a small sphere of it in water has no strong, clear peak between 0.5 and 5 eV, but rises to 110 μm² per μm³ by 5 eV. The sphere's plasmon needs ε₁ near −3.5 and a small ε₂.", "From 1.22 eV to 1.68 eV, ε₁ is negative for one polarisation and positive for another. But to count as hyperbolic it has to be larger in size than ε₂ in both, and no such range is 0.05 eV wide. Within that stretch it comes nearest at 1.36 eV, where ε is 1.9 + 32i across c and −8.5 + 34i along c."]}, "run_times": {"this_property": ["r²SCAN+rVV10 single point with independent-particle optics (6 atoms, 512 k-points, 42 empty bands, k·p interpolation between the k-points): 45 min on 4 vCPUs (AMD EPYC 7R43)."]}}